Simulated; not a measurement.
{"formula": "RbNiCl3", "space_group": "P6_3/mmc", "property": "surface energy and band edges", "of": {"face": "(2 1 -3 0)", "termination": "Cl, with Cl at 0.36 Å, Rb at 1.04 Å and Cl at 1.44 Å beneath it as cut"}, "method": {"name": "r²SCAN+U (U = 2.4 eV on Ni) on a slab, with HSE06 for the band edges that are marked so", "program": "dft", "known_error": "Magnets with a gap are untested, and on ten faces of other crystals ionisation energies were on average 0.8 eV too low in r²SCAN and 0.4 eV off in HSE06, and up to 1.7 and 1.1 too low. No slab in those tests had a U."}, "notes": ["The slab was started in the crystal's magnetic order, and no other was tried at the face.", "The band edges are the crystal's own, and leave out the face's states in the gap.", "The moments are sizes, for each element's outermost atoms, however deep those lie. Each is within a sphere whose radius is about 0.4 of its atom's shortest bond, so a change in that bond at the face changes the value by that alone.", "The cut isn't flat, but goes round some atoms.", "The cut breaks 21.9 Rb–Cl (3.50 to 3.65 Å) bonds per nm², for the two new faces together.", "With a U, the d or f electrons at a face may have several states, and no other was sought.", "The slab is bare and stoichiometric. A learned potential (PET-OMat) chose its cut and starting positions, from which r²SCAN+U relaxed it, with its middle held. A reconstruction may have been missed.", "The remaining notes are on the crystal's structure and ground state.", "In our tests on five chlorides and bromides, the gap in r²SCAN with a U was up to 1.5 eV too narrow.", "r²SCAN+U can choose the wrong magnetic order, or give one to a crystal that really has none."], "structure": {"cell": {"a": 6.997, "c": 5.928}, "sites": [["Rb", "2c", "1/3", "2/3", 0.25], ["Ni", "2a", 0, 0, 0], ["Cl", "6h", 0.8425, 0.685, 0.25]], "relaxed_in": "r²SCAN+U (U = 2.4 eV on Ni)", "starting_structure": "a measured one from the Crystallography Open Database", "slab": {"atoms": 100, "thickness_A": 22.9, "surface_cell": {"a": 5.93, "b": 18.51, "gamma": 90.0}}}, "values": {"surface_energy_J_per_m2": 0.19, "ionisation_energy_eV": 7.1, "electron_affinity_eV": 3.72, "ionisation_energy_hse06_eV": 7.64, "electron_affinity_hse06_eV": 3.2, "gap_at_face_eV": 2.67, "filled_surface_states_above_valence_top_eV": 0.57, "empty_surface_states_below_conduction_bottom_eV": 0.14, "tensile_surface_stress_averaged_over_directions_N_per_m": -0.1, "outer_atoms_move_out_from_slab_middle_A": {"Cl": -0.08}, "moment_within_spheres_of_topmost_atoms_μB": {"Ni": 1.67}, "their_moment_within_spheres_in_the_crystal_μB": {"Ni": 1.67}}, "ground_state": {"method": "r²SCAN+U", "program": "dft", "energy_above_hull_meV_per_atom": 0, "magnetic_order": "antiferromagnetic"}, "run_times": {"this_property": ["The learned potential PET-OMat, first guess at the structure, which DFT may not use (20 atoms): 14 s on 4 vCPUs (Intel Xeon).", "The learned potential PET-OMat, screening and relaxations of candidate slabs, 4 runs: from 67 s (at most 96 atoms, 1 face) to 5.8 min (at most 200 atoms, 3 faces) on 16 vCPUs, summing to 13 min.", "r²SCAN+U relaxation in a fixed cell, 6 runs (spin-polarised, cell with vacuum): from 20 s (20 atoms, 9 k-points, 2 steps) to 2.4 min (100 atoms, 3 k-points, 6 steps) on 16 vCPUs (AMD EPYC), summing to 6.7 min.", "r²SCAN+U single point, 5 runs (spin-polarised): from 25 s (20 atoms, 24 k-points) to 51 s (20 atoms, 12 k-points, cell with vacuum) on 4 vCPUs, summing to 3.3 min.", "r²SCAN+U single point, 7 runs (spin-polarised): from 14 s (20 atoms, 48 k-points) to 4.3 min (100 atoms, 8 k-points, cell with vacuum) on 16 vCPUs (AMD EPYC), summing to 9.5 min.", "r²SCAN+U single point with band energies, 3 runs (spin-polarised, cell with vacuum): from 90 s (40 atoms, 12 k-points, bands at 22 k-points) to 8.0 min (100 atoms, 8 k-points, bands at 13 k-points) on 16 vCPUs (AMD EPYC), summing to 12 min.", "r²SCAN+U single point with band energies (20 atoms, 18 k-points, bands at 1 k-point, spin-polarised): 22 s on 4 vCPUs (Intel Xeon).", "HSE06 single point with band energies (20 atoms, 18 k-points, bands at 5 k-points, spin-polarised): 57 s on 16 vCPUs (AMD EPYC).", "HSE06 single point, 3 runs (spin-polarised, cell with vacuum): from 68 s (20 atoms, 6 k-points) to 6.2 min (60 atoms, 3 k-points) on 16 vCPUs (AMD EPYC), summing to 9.8 min.", "Together these used 14 vCPU-hours.", "These runs were for 3 cuts of its faces together."]}}